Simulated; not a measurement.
{"formula": "CaNb2O6", "space_group": "Pbcn", "property": "relaxed structure and ground state", "method": {"name": "AM05", "program": "VASP 6.6.1", "in_general": "The crystal is relaxed with density functional theory in VASP, a plane-wave PAW code, using AM05, a GGA functional, with spin. DFT starts from a learned potential's guess (PET-MAD or PET-OMat) where that lies near the starting structure, and from the starting structure too where the guess goes far. A few collinear magnetic orders are tried wherever a moment survives, and the relaxation keeps the starting symmetry unless such an order lowers it. All this is at 0 K, for perfectly ordered crystals, without zero-point energy, spin–orbit coupling, a Hubbard U or long-range dispersion forces. VASP gives the energies, forces and stresses, and our own optimiser moves the atoms and the cell, with the stress corrected for the finite cutoff."}, "values": {"volume_Å3_per_atom": 12.59, "density_g_per_cm3": 4.72, "band_gap_eV": 3.82, "least_direct_gap_eV": 3.9, "magnetic_order": "none"}, "structure": {"cell": {"a": 14.977, "b": 5.825, "c": 5.197}, "sites": [["Ca", "4c", 0, 0.216, 0.25], ["Nb", "8d", 0.1655, 0.3165, 0.706], ["O", "8d", 0.0878, 0.1045, 0.5997], ["O", "8d", 0.1013, 0.4264, 1.0024], ["O", "8d", 0.2431, 0.3587, 0.3815]], "relaxed_in": "AM05", "starting_structure": "a measured one from the Crystallography Open Database", "before_relaxation": {"space_group": "Pbcn", "cell": {"a": 14.926, "b": 5.752, "c": 5.204}, "sites": [["Ca", "4c", 0, 0.2244, 0.25], ["Nb", "8d", 0.1653, 0.3166, 0.7013], ["O", "8d", 0.0893, 0.0997, 0.596], ["O", "8d", 0.1003, 0.428, 0.9944], ["O", "8d", 0.2424, 0.3649, 0.3734]]}}, "measured": ["Measured at an unlisted temperature: a = 14.926 Å, b = 5.752 Å and c = 5.204 Å (Cummings and Simonsen, American Mineralogist 55, 90, 1970; COD 9000191). The relaxed volume is 1.5% larger. In the measured cell, the relaxed fractional coordinates put every atom within 0.06 Å of its measured place."], "notes_on_the_results": {"notes": ["Relaxed CaNb₂O₆: space group Pbcn, 36 atoms in the primitive cell, 12.59 Å³ per atom, 4.72 g/cm³", "Neighbours: Ca has 8 O (4 at 2.34, 2 at 2.41 and 2 at 2.89 Å). Nb has 6 O (5 at 1.78 to 2.07 and 1 at 2.40 Å) [NbO₆ octahedron, uneven bonds, angles 71 to 104°]. O1 has 1 Nb at 1.78 Å and 2 Ca at 2.34 and 2.41 Å. O2 has 2 Nb at 1.93 and 2.07 Å (115° apart) and 2 Ca at 2.34 and 2.89 Å. O3 has 3 Nb (1 at 1.93, 1 at 2.06 and 1 at 2.40 Å, the nearest two 136° apart). The shortest Nb–Nb distance is 3.37 Å, Ca–Nb 3.48 Å and Ca–Ca 3.62 Å.", "Elemental O couldn't be calculated in AM05, so there is no formation energy.", "Magnetism: no moments survive from a start with parallel spins.", "Band gap (AM05): 3.82 eV, indirect, from a point near k = (0, 0, 0.33) to Γ. The least direct gap is 3.90 eV, at a point near k = (0, 0, 0.28). Here k is in the reciprocal axes of the conventional cell."]}, "run_times": {"this_calculation": ["VASP, AM05 single point, 2 runs (36 atoms): 4.2 min (50 k-points) and 11 min (12 k-points, spin-polarised, light settings) on 32 vCPUs (AMD EPYC).", "The learned potential PET-OMat, finite-difference Hessian to precondition DFT's relaxation (36 atoms): 17 s on 4 vCPUs (AMD EPYC).", "VASP, AM05 relaxation (36 atoms, 12 k-points, 4 steps): 8.8 min on 32 vCPUs (Intel Xeon).", "VASP, AM05 single point with band energies (36 atoms, 24 k-points, bands at 59 k-points): 9.1 min on 32 vCPUs (AMD EPYC).", "Together these used 18 vCPU-hours."]}}